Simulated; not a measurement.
{"material": "amorphous In₆₂Si₁₉Zn₁₉ oxide", "family": "amorphous oxide semiconductors", "design": {"base": "In", "second": "Zn", "second_percent": 19, "third": "Si", "third_percent": 19, "fourth": null, "fourth_percent": 0}, "nominal_atomic_percent": {"In": 24.8, "O": 60.0, "Si": 7.6, "Zn": 7.6}, "method": "One cell of this glass, which learned potentials quenched from the melt and DFT then relaxed. One cell's values scatter about the glass's. Springs kept the hot anions from pairing. So fast a quench leaves more disorder than a real glass has, and the composition may really crystallise or unmix. VASP then calculated the cells in r²SCAN+rVV10 at one k-point, without spin. A cell counts as relaxed if no force is over 0.15 eV/Å. A learned potential proposes how the ions follow a strain or a field, and directions in which it slides are pinned. That can leave one cell's modulus a fifth too high. The moduli are Voigt's averages, an upper bound. Neighbours are counted within 1.32 times the cation's usual distance to its three nearest anions, and their means are over the cations. The mean bond length averages each kind of bond's median. The formation energy is from the elements' crystals and molecules, whose runs had their own cutoff and k-meshes, with no correction. The electrons' responses are plain r²SCAN's. ε∞ is from our DFT code, by perturbation theory on a 3×3×3 mesh, with the cells as VASP had relaxed them. The ions' part of κ is VASP's, with Born charges from a finite field at one k-point. The spectrum is VASP's, of independent electrons on a 3×3×3 mesh, with the empty bands raised by HSE06's shift. Tauc's line is fitted where α is 30,000 to 200,000 per cm, and no gap is given where it ends well below the cells' lowest transitions. The index is at 633 nm, from our DFT code's ε∞, with that spectrum's dispersion.", "check_against_measurements": {"summary": "Against measurements on dense films and bulk glasses of oxides and oxynitrides, this method's mean error, and its root-mean-square error in a change, were: density 1% low and 5% (45 cases); Young's modulus 18% low and 21% (29 cases); index 1% high and 3% (34 cases); dielectric constant κ 3% low and 37% (76 cases); Tauc gap 13% low and 23% (31 cases, and 1 with no value). Over amorphous materials of all sorts, they were 1% high and 2% for 50 bond lengths, and 1% high and 13% for 53 coordination numbers. No formation energy or thermal conductivity was compared. Those cases had ε∞ from VASP's finite field at one k-point, so the index and κ with our DFT code's ε∞ haven't been compared with measurements.", "properties": {"density": {"bar": "met", "least_change_taken_as_resolved": "12%"}, "Young's modulus": {"bar": "missed, with an error in a change of 21% (23% among films), against a bar of 11% and 64% for predicting no change", "least_change_taken_as_resolved": "26%"}, "refractive index": {"bar": "missed, with an error in a change of 4.1% among films, against a bar of 3.5% and 19% for predicting no change", "least_change_taken_as_resolved": "7%"}, "dielectric constant κ": {"bar": "missed, with an error in a change of 37% (45% among films), against a bar of 15% and 90% for predicting no change", "least_change_taken_as_resolved": "57%"}, "mean bond length": {"bar": "missed, with an error in a change of 2.7% among films, against a bar of 2% and 22% for predicting no change", "least_change_taken_as_resolved": "4%"}, "mean coordination number": {"bar": "missed, with an error in a change of 13% (15% among films), against a bar of 10% and 69% for predicting no change", "least_change_taken_as_resolved": "17%"}}}, "atoms_in_the_cell": {"In": 26, "O": 63, "Si": 8, "Zn": 8}, "density_g_per_cm3": 5.851, "youngs_modulus_gpa": 100.702, "mean_coordination": 5.143, "mean_bond_length_angstrom": 2.062, "formation_energy_ev_per_atom": -2.007, "static_dielectric_constant": 13.993, "refractive_index": 2.027, "bulk_modulus_gpa": 96.951, "shear_modulus_gpa": 37.947, "electronic_dielectric_constant": 3.926, "hse06_gap_between_levels_at_gamma_ev": 2.484, "failures": [], "structure_from_the_learned_potential": {"cubic_cell_side_angstrom": 11.074, "positions_angstrom": {"In": [[5.606, 4.086, 2.26], [2.38, 10.525, 8.216], [7.355, 6.411, 7.781], [10.314, 6.766, 6.247], [0.534, 6.465, 2.811], [0.12, 1.135, 2.933], [4.507, 7.888, 7.838], [7.442, 10.951, 3.178], [3.179, 2.597, 10.417], [5.915, 6.449, 10.565], [2.917, 6.023, 0.316], [7.876, 1.506, 6.326], [4.122, 9.992, 11.007], [2.493, 7.737, 5.405], [4.569, 1.892, 6.92], [4.649, 8.368, 3.08], [11.026, 3.752, 0.7], [1.694, 9.286, 2.105], [6.819, 10.049, 9.048], [7.795, 5.742, 3.848], [10.267, 9.37, 4.256], [9.587, 6.36, 10.621], [10.076, 9.882, 8.183], [10.03, 4.155, 8.169], [9.656, 9.86, 0.774], [4.525, 5.089, 5.279]], "O": [[6.428, 7.88, 9.015], [9.861, 4.332, 10.173], [0.862, 2.268, 10.658], [9.497, 10.946, 2.751], [6.834, 7.407, 2.967], [0.881, 10.547, 3.828], [3.569, 10.262, 1.848], [0.593, 7.341, 4.673], [1.23, 6.532, 10.099], [7.767, 7.074, 0.421], [0.218, 2.577, 7.563], [7.068, 4.988, 9.46], [5.471, 3.159, 8.484], [5.537, 10.289, 3.646], [0.538, 11.053, 9.311], [10.891, 2.047, 5.001], [9.653, 0.638, 6.914], [9.675, 5.386, 4.609], [7.094, 1.438, 1.648], [1.145, 0.291, 6.585], [4.851, 5.456, 0.938], [7.736, 9.493, 1.526], [2.137, 1.937, 2.745], [8.039, 9.425, 7.423], [2.082, 8.942, 10.97], [2.334, 7.168, 1.96], [6.257, 4.496, 4.381], [2.969, 6.619, 7.058], [6.193, 0.546, 7.066], [5.456, 8.284, 0.974], [7.726, 1.694, 4.327], [3.27, 9.45, 6.594], [4.073, 6.815, 4.348], [10.518, 8.295, 10.568], [1.287, 4.466, 3.468], [4.376, 9.707, 8.99], [8.159, 9.582, 4.743], [8.059, 7.178, 5.874], [9.334, 6.314, 8.314], [3.584, 3.706, 6.499], [3.864, 3.828, 3.332], [10.193, 2.87, 2.411], [10.512, 5.66, 1.314], [3.072, 1.51, 8.304], [0.387, 11.056, 0.932], [7.282, 2.403, 10.251], [7.642, 4.433, 2.117], [2.697, 0.563, 10.73], [3.906, 0.821, 5.147], [5.911, 0.159, 10.629], [2.268, 4.026, 1.083], [1.082, 8.669, 8.498], [0.396, 5.218, 7.089], [4.059, 6.521, 9.608], [8.79, 10.279, 9.864], [4.967, 2.487, 0.561], [2.658, 4.205, 9.19], [5.493, 5.911, 7.107], [2.914, 9.159, 3.962], [8.085, 3.195, 7.779], [10.434, 8.867, 6.342], [10.741, 8.499, 2.329], [5.931, 8.699, 6.142]], "Si": [[11.045, 1.385, 6.479], [1.055, 0.66, 10.676], [7.555, 8.768, 6.007], [7.031, 8.064, 1.493], [6.321, 1.591, 0.232], [2.407, 3.548, 2.704], [1.008, 8.174, 10.039], [6.975, 3.416, 9.02]], "Zn": [[2.29, 10.707, 5.162], [10.689, 3.821, 4.26], [2.04, 3.148, 7.603], [3.887, 0.503, 3.203], [1.72, 5.931, 8.32], [8.255, 2.717, 2.716], [4.317, 4.846, 8.279], [5.045, 10.327, 5.637]]}}, "structure_relaxed_by_dft": {"cubic_cell_side_angstrom": 11.04, "positions_angstrom": {"In": [[5.607, 4.054, 2.24], [2.386, 10.491, 8.195], [7.343, 6.39, 7.756], [10.299, 6.744, 6.238], [0.497, 6.436, 2.828], [0.127, 1.125, 2.911], [4.5, 7.863, 7.803], [7.415, 10.937, 3.171], [3.174, 2.564, 10.335], [5.888, 6.434, 10.534], [2.897, 6.002, 0.334], [7.842, 1.509, 6.317], [4.117, 9.934, 10.985], [2.495, 7.721, 5.389], [4.557, 1.896, 6.888], [4.656, 8.362, 3.089], [11.01, 3.745, 0.689], [1.685, 9.247, 2.108], [6.764, 10.031, 9.006], [7.772, 5.725, 3.845], [10.236, 9.343, 4.257], [9.569, 6.341, 10.583], [10.013, 9.848, 8.174], [10.009, 4.136, 8.146], [9.613, 9.827, 0.768], [4.517, 5.074, 5.256]], "O": [[6.413, 7.849, 8.99], [9.829, 4.307, 10.141], [0.868, 2.243, 10.632], [9.461, 10.936, 2.732], [6.817, 7.396, 2.962], [0.875, 10.508, 3.821], [3.542, 10.26, 1.841], [0.591, 7.347, 4.669], [1.193, 6.487, 10.084], [7.753, 7.068, 0.411], [0.209, 2.548, 7.554], [7.051, 4.976, 9.444], [5.445, 3.146, 8.462], [5.517, 10.279, 3.643], [0.511, 10.986, 9.279], [10.853, 2.023, 4.989], [9.606, 0.619, 6.904], [9.677, 5.387, 4.57], [7.039, 1.467, 1.667], [1.138, 0.267, 6.571], [4.837, 5.445, 0.949], [7.693, 9.49, 1.522], [2.149, 1.919, 2.745], [7.993, 9.378, 7.4], [2.086, 8.886, 10.953], [2.303, 7.134, 1.976], [6.258, 4.46, 4.389], [2.973, 6.582, 7.021], [6.169, 0.532, 7.062], [5.43, 8.261, 0.967], [7.704, 1.705, 4.322], [3.291, 9.429, 6.573], [4.068, 6.793, 4.319], [10.477, 8.291, 10.494], [1.296, 4.45, 3.479], [4.385, 9.675, 8.961], [8.136, 9.557, 4.721], [8.044, 7.145, 5.837], [9.325, 6.298, 8.282], [3.57, 3.701, 6.471], [3.872, 3.806, 3.326], [10.183, 2.867, 2.4], [10.476, 5.644, 1.307], [3.056, 1.514, 8.259], [0.401, 10.996, 0.936], [7.262, 2.38, 10.215], [7.634, 4.441, 2.102], [2.69, 0.521, 10.643], [3.889, 0.856, 5.129], [5.881, 0.152, 10.615], [2.255, 4.011, 1.084], [1.151, 8.613, 8.462], [0.417, 5.183, 7.056], [4.021, 6.52, 9.583], [8.728, 10.265, 9.842], [4.932, 2.489, 0.546], [2.635, 4.196, 9.158], [5.488, 5.882, 7.081], [2.912, 9.138, 3.952], [8.056, 3.197, 7.746], [10.395, 8.842, 6.35], [10.671, 8.467, 2.324], [5.901, 8.65, 6.094]], "Si": [[11.002, 1.358, 6.469], [1.047, 0.634, 10.636], [7.525, 8.731, 5.975], [7.013, 8.049, 1.485], [6.288, 1.587, 0.234], [2.409, 3.537, 2.7], [1.012, 8.136, 10.002], [6.954, 3.407, 8.995]], "Zn": [[2.295, 10.688, 5.139], [10.664, 3.795, 4.268], [2.012, 3.17, 7.54], [3.862, 0.558, 3.177], [1.726, 5.927, 8.3], [8.255, 2.722, 2.71], [4.291, 4.842, 8.251], [5.03, 10.309, 5.619]]}}, "run_times": ["r²SCAN response to a field in our DFT code, 4 runs (105 atoms): 28 to 31 s each on one H100."]}